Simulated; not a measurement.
{"formula": "PdSe", "space_group": "P4_2/mbc", "property": "relaxed structure and ground state", "method": {"name": "revPBE+D3", "program": "dft", "in_general": "The crystal is relaxed with density functional theory in a plane-wave PAW code, using revPBE+D3, with spin. That is revPBE, a GGA functional, with the D3(BJ) correction for dispersion forces. DFT starts from a learned potential's guess (PET-MAD or PET-OMat) where that lies near the starting structure, and from the starting structure too where the guess goes far. A few collinear magnetic orders are tried wherever a moment survives, and the relaxation keeps the starting symmetry unless such an order lowers it. All this is at 0 K, for perfectly ordered crystals, without zero-point energy, spin–orbit coupling or a Hubbard U."}, "structure": {"cell": {"a": 11.586, "c": 6.951}, "sites": [["Pd", "8g", 0.1127, 0.6127, 0.25], ["Pd", "8h", 0.0465, 0.128, 0], ["Pd", "8h", 0.232, 0.3564, 0], ["Se", "8g", 0.4034, 0.9034, 0.25], ["Se", "16i", 0.1085, 0.8223, 0.2259]], "relaxed_in": "revPBE+D3", "starting_structure": "a measured one from the Crystallography Open Database", "before_relaxation": {"space_group": "P4_2/mbc", "cell": {"a": 11.565, "c": 6.998}, "sites": [["Pd", "8g", 0.1126, 0.6126, 0.25], ["Pd", "8h", 0.0451, 0.1307, 0], ["Pd", "8h", 0.2318, 0.3578, 0], ["Se", "8g", 0.4033, 0.9033, 0.25], ["Se", "16i", 0.1101, 0.823, 0.2248]]}}, "values": {"volume_Å3_per_atom": 19.44, "density_g_per_cm3": 7.92, "formation_energy_eV_per_atom": -0.272, "band_gap_eV": 0.17, "least_direct_gap_eV": 0.36, "magnetic_order": "none"}, "measured": ["Measured at 153 K: a = 11.565 Å and c = 6.998 Å (Zeitschrift für Kristallographie - New Crystal Structures 216, 485, 2001; COD 8101145). The relaxed volume is 0.3% smaller. In the measured cell, the relaxed fractional coordinates put every atom within 0.04 Å of its measured place."], "notes_on_the_results": {"notes": ["Relaxed PdSe: space group P4_2/mbc, 48 atoms in the primitive cell, 19.44 Å³ per atom, 7.92 g/cm³", "Neighbours: Pd1 has 4 Se (2 at 2.43 and 2 at 2.44 Å) [PdSe₄ square, angles 81 to 93°]. Pd2 has 4 Se at 2.45 Å and 1 Pd at 3.16 Å [PdSe₄ square, angles 80 to 102°]. Pd3 has 4 Se (2 at 2.40 and 2 at 2.46 Å) [PdSe₄ square, angles 79 to 94°]. Se1 has 4 Pd (2 at 2.40 and 2 at 2.43 Å). Se2 has 4 Pd (1 at 2.44, 2 at 2.45 and 1 at 2.46 Å).", "Formation energy: −0.272 eV per atom, from fcc Pd (space group Fm-3m) and trigonal Se (space group P3_121).", "Magnetism: no moments survive from a start with parallel spins.", "Band gap (revPBE+D3): 0.17 eV, indirect, from Γ to a point near k = (0.44, 0, 0.5). The least direct gap is 0.36 eV, at a point near k = (0.39, 0, 0.5). Here k is in the reciprocal axes of the conventional cell."]}, "run_times": {"this_calculation": ["The learned potential PET-MAD, first guess at the structure, which DFT may not use (48 atoms): 14 s on 4 vCPUs (AMD EPYC).", "revPBE+D3 single point, 3 runs (48 atoms): from 3.4 min (16 k-points, light settings) to 6.3 min (16 k-points, spin-polarised, light settings) on 4 vCPUs (Intel Xeon), summing to 14 min.", "revPBE+D3 single point, 2 runs (48 atoms): 26 s (64 k-points) and 31 s (54 k-points) on 16 vCPUs (AMD EPYC).", "revPBE+D3 relaxation (48 atoms, 24 k-points, 5 steps): 35 s on 16 vCPUs (AMD EPYC).", "revPBE+D3 single point with band energies, 3 runs (48 atoms, 24 k-points): from 25 s (bands at 16 k-points) to 68 s (bands at 25 k-points) on 16 vCPUs (AMD EPYC), summing to 2.0 min.", "s-dftd3, D3 dispersion energies at several volumes (48 atoms): 2 s on 4 vCPUs (AMD EPYC).", "Together these used 1.9 vCPU-hours."]}}